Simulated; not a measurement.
{"formula": "Sr3Hf2ZrAs6", "space_group": "C2/m", "property": "orbital make-up of the electronic states", "method": {"name": "r²SCAN, with Löwdin's projections of the states", "program": "our DFT code", "known_error": "In our tests on 61 crystals, our DFT code and VASP agreed within 0.05 eV on a centre and 1 point on a share nine times in ten, but another choice of orbitals often changes a share by 10 to 60% of itself, and typically moves a centre by 0.1 eV, or by 0.3 for an early metal's d and 0.7 for a metal's p."}, "notes": ["Our DFT code projects the states on free atoms' orbitals, made orthogonal by Löwdin's method, and our own script averages over energy, so counts and shares are approximate.", "A shell's centre is the mean energy of the middle 80% of its filled states, over all its element's atoms, and its marks are the means around their 10% and 90% points. Its count includes its share of the bonds, so a formally empty shell has one too.", "Energies are from the Fermi level, and states are counted down to −17 eV. A shell may have gaps between its marks, so its centre is a mean and needn't be a level. Weight in a distant band can pull a mark far out, and the centre too.", "Densities of states are of both spins, and are converged to about 5%, except beside narrow peaks and in dips. Those at the Fermi level are averaged over about 0.1 eV, so beside a steep edge they take in its tail.", "The rest of the states lies in shells that aren't named, such as most elements' outer s, or in no orbital, as between the atoms. Most metals' empty p shells aren't projected on, so their neighbours' counts and shares take in part of that weight.", "The empty d shell of Sr is projected on for the shares, and not for the counts.", "The d shell of Sr is wide enough to take in part of the neighbours' states, so its weight at the Fermi level can be too high.", "These states are calculated without spin–orbit coupling, which would split Hf 5d."], "structure": {"cell": {"a": 6.975, "b": 12.08, "c": 7.425, "beta": 108.24}, "sites": [["Sr", "2a", 0, 0, 0], ["Sr", "4g", 0, 0.3341, 0], ["Hf", "4h", 0, 0.1668, 0.5], ["Zr", "2d", 0, 0.5, 0.5], ["As", "4i", 0.2347, 0, 0.7108], ["As", "8j", 0.2382, 0.3322, 0.7113]], "relaxed_in": "r²SCAN", "starting_structure": "a calculated one from the Alexandria database"}, "values": {"filled_shells": {"Hf 5d": {"electrons_per_atom": 2.7, "centre_eV": null, "lower_mark_eV": null, "upper_mark_eV": -1.5}, "Zr 4d": {"electrons_per_atom": 2.7, "centre_eV": null, "lower_mark_eV": null, "upper_mark_eV": -1.4}, "As 4s": {"electrons_per_atom": 1.6, "centre_eV": -10.51, "lower_mark_eV": -11.2, "upper_mark_eV": -9.0}, "As 4p": {"electrons_per_atom": 4.3, "centre_eV": -2.44, "lower_mark_eV": -4.0, "upper_mark_eV": -1.0}}, "states_at_the_fermi_level_per_eV_per_atom": 0.1, "mean_states_per_eV_per_atom_in_ranges_from_the_fermi_level": {"−1.5 to 0 eV": 0.4, "−0.3 to 0 eV": 0.097, "0 to 0.3 eV": 0.11, "0 to 1.5 eV": 0.33}, "shares_at_the_fermi_level_percent": {"As 4p": 40, "Hf 5d": 22, "Sr 4d": 20, "Zr 4d": 15, "the rest": 3}, "states_at_the_fermi_level_per_eV_per_atom_of_its_element": {"Sr 4d": 0.085, "Hf 5d": 0.14, "Zr 4d": 0.19, "As 4s": 0.001, "As 4p": 0.083}}, "ground_state": {"method": "r²SCAN", "program": "our DFT code", "energy_above_hull_meV_per_atom": 0, "magnetic_order": "none"}, "notes_on_the_results": {"notes": ["Part of Hf 5d lies far down, among the s bands, which pull its lower mark down to −8.8 eV, and can pull its centre too, which comes out at −3.09 eV, so neither is given as a value.", "Part of Zr 4d lies far down, among the s bands, which pull its lower mark down to −7.7 eV, and can pull its centre too, which comes out at −2.81 eV, so neither is given as a value.", "Within 1.5 eV of the Fermi level the density of states, per eV and atom and averaged over about 0.1 eV, is highest (0.78) at −1.40 eV. Within 1.5 eV of the Fermi level it is lowest (0.093) at −0.10 eV."]}, "run_times": {"this_property": ["Our DFT code, r²SCAN single point with density of states, 2 runs (12 atoms, 180 k-points, 1,440-point k-mesh for the density of states): 64 to 71 s each on 16 vCPUs (AMD EPYC).", "Of these, the runs added for the analysis of the shells (methods run: r²SCAN) used 17 vCPU-minutes.", "Of these, the runs added for the analysis of the Fermi level (methods run: r²SCAN) used 19 vCPU-minutes.", "A calculation may also rest on runs that weren't added for it."]}}